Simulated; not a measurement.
{"formula": "EuCm3(PO4)4", "space_group": "Cm", "property": "Mössbauer parameters", "of": {"nucleus": "151Eu"}, "method": {"name": "r²SCAN", "program": "dft", "known_error": "In our tests its isomer shifts missed 26 measured ones by 1.3 mm/s on average, of a range of 14."}, "notes": ["The parameters are for atoms at rest. Velocities are for the γ ray of 21.54 keV. The coupling is eQVzz, for the ground level's tabulated quadrupole moment Q of +903 mb (Stone, IAEA, INDC(NDS)-0833, 2021).", "The isomer shift is against EuF₃, from the density at the nucleus by a straight line that is fitted to the measured shifts of 26 sites. It spreads the shifts of Eu(II) about half as widely again as they are measured. For Eu(III) it has held only in oxides and a fluoride. Beside Cl and Br, r²SCAN left that ion partly divalent, and its shift 4 mm/s too low. We haven't compared this nucleus's calculated couplings with measured ones.", "Spin–orbit coupling is left out, which can move the gradients at and beside Eu and Cm. In our tests it moved some heavy elements' by next to nothing, and Bi's in Bi₂Se₃ by over half.", "The gradients are those of the magnetic state, whose order, uneven filling of the orbitals or slight distortion can give a site a gradient or an asymmetry that the structure's symmetry forbids.", "The remaining notes are on the crystal's structure and ground state.", "Nearly all the compounds of Cm from which the hull is built are copies of like elements' compounds, so a missing competing phase is likelier than usual.", "r²SCAN puts Eu's filled 4f levels too high, which narrows the gap of a compound of divalent Eu or closes it, and its volume can be 5% too small. It also binds trivalent Eu too weakly, by about 0.6 eV for each Eu atom beyond its usual error, in our test against measurement.", "Beside the open 4f shell of trivalent Ce, Eu or Yb, the gap in r²SCAN usually opens at the 4f levels, and was 4 to 8 times too narrow in our tests on five oxides.", "r²SCAN can choose the wrong magnetic order, or give one to a crystal that really has none."], "caution": "The crystal's structure or ground state is in some doubt; see the notes after the results.", "values": {"sites": {"Eu": {"isomer_shift_mm_per_s": 0.2, "quadrupole_coupling_mm_per_s": null}}}, "structure": {"cell": {"a": 9.389, "b": 7.06, "c": 9.39, "beta": 97.51}, "sites": [["Eu", "2a", -0.0002, 0, -0.0003], ["Cm", "2a", 0.1253, 0, 0.6247], ["Cm", "2a", 0.4999, 0, 0.4994], ["Cm", "2a", 0.625, 0, 0.1236], ["P", "2a", 0.2493, 0, 0.2483], ["P", "2a", 0.3741, 0, 0.8754], ["P", "2a", 0.751, 0, 0.7503], ["P", "2a", 0.875, 0, 0.3739], ["O", "2a", 0.2112, 0, 0.884], ["O", "2a", 0.24, 0, 0.4113], ["O", "2a", 0.3841, 0, 0.7124], ["O", "2a", 0.4123, 0, 0.2397], ["O", "2a", 0.712, 0, 0.3826], ["O", "2a", 0.741, 0, 0.9127], ["O", "2a", 0.8851, 0, 0.2113], ["O", "2a", 0.9144, 0, 0.7428], ["O", "4b", 0.1746, 0.3281, 0.6727], ["O", "4b", 0.1724, 0.1719, 0.1715], ["O", "4b", 0.4514, 0.328, 0.4514], ["O", "4b", 0.4511, 0.1724, 0.952]], "relaxed_in": "r²SCAN", "starting_structure": "a guess, made by putting other elements into another crystal's structure, with its cell estimated from like compounds, by learned potentials and a fit to DFT's volumes"}, "ground_state": {"method": "r²SCAN", "program": "dft", "energy_above_hull_meV_per_atom": 9, "magnetic_order": "ferrimagnetic", "kind_of_order_is_decided_in_this_method": false}, "notes_on_the_results": {"notes": ["At Eu the calculation gives a quadrupole coupling eQVzz of +6.52 mm/s, from Vzz = +5.19 along b and η = 0.55, with Vzz in 10²¹ V/m².", "No quadrupole coupling is given as a value, since the f shell isn't half full, and this calculation can't be relied on for which of its orbitals are filled.", "No hyperfine field is given, since in our tests at Eu and Gd its contact part was 3 to 8 times the whole measured field.", "The remaining notes are on the crystal's structure and ground state.", "Its Eu has a moment of about 6 μB, which marks it as trivalent, or nearly so. The real trivalent ion has no moment in its ground state, since its orbital moment, which is left out here, cancels its spin. r²SCAN also puts its one empty majority-spin 4f level at or just above the Fermi level, which closes any real gap or makes it far too narrow.", "The magnetic order is undecided, since the lowest states are too close to rank with confidence."]}, "run_times": {"this_property": ["r²SCAN single point with electric field gradients (24 atoms, 128 k-points, spin-polarised): 3.0 min on 16 vCPUs (Intel Xeon)."]}}